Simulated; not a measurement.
{"formula": "TaO2", "space_group": "P4_2/mnm", "property": "vacancy", "of": {"defect": "Ta vacancy", "charge": 0}, "method": {"name": "r²SCAN supercell, relaxed in a fixed cell", "program": "dft", "known_error": "In 25 pure metals the vacancy's energy was 0.3 eV from the measured one on average and up to 1.1 eV off; no alloy or metallic compound was checked, and of magnetic compounds only two oxides, whose O vacancies were 0.3 and 0.9 eV too high."}, "notes": ["It is in a supercell of 72 atoms that repeats every 9.9 Å.", "The values leave out spin–orbit coupling.", "The remaining notes are on the crystal's structure and ground state.", "A real form can lie above another if it is made at high pressure or temperature. DFT can also misrank two forms, as r²SCAN puts rutile above anatase, and hcp Co above bcc."], "caution": "Some of these results are doubtful; see the notes after them.", "values": {"formation_energy_with_its_atom_put_in_its_element_eV": -0.05, "the_same_with_no_atom_moved_eV": 4.41, "element_as": "bcc Ta (space group Im-3m)", "change_of_net_moment_muB": 0.0}, "structure": {"cell": {"a": 4.964, "c": 2.852}, "sites": [["Ta", "2a", 0, 0, 0], ["O", "4f", 0.285, 0.285, 0]], "relaxed_in": "r²SCAN", "starting_structure": "a calculated one from the Materials Project"}, "ground_state": {"method": "r²SCAN", "program": "dft", "energy_above_hull_meV_per_atom": 84, "magnetic_order": "none"}, "notes_on_the_results": {"notes": ["Another defect let the crystal relax to a form that is 11 meV per atom lower, so the crystal is unstable at 0 K, and these numbers are for the undistorted form.", "Since its energy is below zero, the perfect crystal would give up some Ta to the element.", "Relaxing moves the nearest atoms: 6 O by 0.06 to 0.32 Å outwards.", "A learned potential (PET-OMat) finds the crystal itself ready to distort, which may be its own error, so DFT started from the undistorted crystal. Other minima weren't looked for, and one may be lower.", "The remaining notes are on the crystal's structure and ground state.", "Another structure of this formula, in space group I4_1/a, lies 45 meV per atom below the crystal."]}, "run_times": {"this_property": ["The learned potential PET-OMat, relaxations of a supercell with a vacancy (71 atoms, 1 defect position): 36 s on 16 vCPUs (Intel Xeon).", "r²SCAN relaxation in a fixed cell, 2 runs (16 k-points): 34 s (72 atoms, 7 steps) and 55 s (71 atoms, 10 steps) on 16 vCPUs (AMD EPYC).", "r²SCAN single point, 4 runs (71 atoms): from 22 s (16 k-points) to 78 s (200 k-points) on 16 vCPUs (AMD EPYC), summing to 2.7 min.", "r²SCAN single point, 2 runs (6 atoms): 4 s (192 k-points) and 10 s (2,400 k-points) on 4 vCPUs (AMD EPYC).", "Together these used 78 vCPU-minutes.", "Its runs, timed or not, include those on the perfect crystal, but not any shared ones behind its element's energy."]}}